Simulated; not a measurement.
{"formula": "LaBi2O4I", "space_group": "P4/mmm", "property": "Raman spectrum", "method": {"name": "harmonic modes at Γ, from force constants, Born charges and Raman tensors by perturbation theory in r²SCAN, with Placzek's formula for a powder's areas at 532 nm and 300 K, off resonance", "program": "The DFT code, with our own scripts for the modes, their symmetries and their areas", "known_error": "In our tests on 40 insulators, half of 110 measured Raman lines were met within 1.4%, and nine in ten within 7%; the line of largest area was the one that is measured strongest in 8 of 10 crystals (whose spectra we took from memory), and no efficiency was set against a measured one."}, "notes": ["Strongest means of largest area. Widths aren't calculated, and a narrow line may stand taller.", "Only a few kinds of bond are examined in naming a mode's motion, so it may also stretch others.", "The vibrations are calculated without spin–orbit coupling, which can shift them with such heavy atoms.", "The remaining notes are on the crystal's structure and ground state.", "The gap in r²SCAN is typically 20 to 30% too narrow, by our tests.", "With spin–orbit coupling a gap in r²SCAN is usually too narrow, so it needn't be nearer the real one than the gap without."], "caution": "Some of these results are doubtful; see the notes after them.", "values": {"lines_allowed_by_symmetry": 6, "strongest_line_cm-1": 53, "strongest_line_percent_of_area": 50, "strongest_line_efficiency_1e-9_per_cm_per_sr": 750, "total_efficiency_1e-9_per_cm_per_sr": 1500, "lines": [{"frequency_cm-1": 53, "symmetry": "Eg", "area_percent_of_strongest": 100, "kinetic_energy_and_motion": "Bi 97%"}, {"frequency_cm-1": 112, "symmetry": "A1g", "area_percent_of_strongest": 12, "kinetic_energy_and_motion": "Bi 96%"}, {"frequency_cm-1": 239, "symmetry": "Eg", "area_percent_of_strongest": 27, "kinetic_energy_and_motion": "O 97%; stretches Bi–O"}, {"frequency_cm-1": 371, "symmetry": "B1g", "area_percent_of_strongest": 40, "kinetic_energy_and_motion": "O 100%"}, {"frequency_cm-1": 414, "symmetry": "Eg", "area_percent_of_strongest": 11, "kinetic_energy_and_motion": "O 100%; stretches Bi–O"}, {"frequency_cm-1": 502, "symmetry": "A1g", "area_percent_of_strongest": 10, "kinetic_energy_and_motion": "O 96%"}], "optical_modes_by_where_symmetry_allows_them": {"Raman": "2A1g + B1g + 3Eg", "infrared": "3A2u + 4Eu", "neither Raman nor infrared": "B2u"}, "mean_electronic_permittivity": 6.08}, "structure": {"cell": {"a": 4.008, "c": 9.791}, "sites": [["La", "1a", 0, 0, 0], ["Bi", "2h", 0.5, 0.5, 0.2607], ["O", "4i", 0, 0.5, 0.1539], ["I", "1b", 0, 0, 0.5]], "relaxed_in": "r²SCAN", "starting_structure": "a measured one from the Crystallography Open Database"}, "ground_state": {"method": "r²SCAN", "program": "dft", "energy_above_hull_meV_per_atom": 0, "magnetic_order": "none"}, "notes_on_the_results": {"notes": ["With a least direct gap of only 1.99 eV in r²SCAN, the Raman strengths are rough, and in our test a gap of 1.2 eV gave ZnO the wrong strongest line. They grow fast as a gap narrows, so any error in the gap shows in them, and a laser of 2.33 eV that is near the real gap, or above it, gives other strengths, by resonance.", "A separate calculation of its harmonic spectrum, by frozen waves, found no imaginary mode at its own wavevectors."]}, "run_times": {"this_property": ["r²SCAN DFPT Γ-point phonons, permittivity and Born charges with their ground state (8 atoms, 100 k-points, further k-points of its own for the field's response): 26 s on 16 vCPUs (AMD EPYC).", "r²SCAN DFPT Raman tensors and χ⁽²⁾ with their ground state (8 atoms, 108 k-points, 324-point k-mesh for the density and further k-points of its own for the field's response): 3.2 min on 16 vCPUs (Intel Xeon).", "Together these used 58 vCPU-minutes."]}}